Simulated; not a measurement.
{"formula": "CsRb2VSe4", "space_group": "I-42m", "property": "refractive index and optical absorption", "method": {"name": "r²SCAN+rVV10 by independent particles, moved to HSE06's gap, without excitons, local fields, phonons or spin–orbit coupling", "program": "dft", "known_error": "In our tests on 54 crystals with direct gaps over 1.2 eV, it missed the refractive index measured below the gap by 3% on average, while Abbe numbers were about a quarter too high, and absorption near the edge was often only half the measured."}, "notes": ["The onsets share the error of HSE06's gap. We have no test on such crystals, and in our tests on other compounds of early transition metals HSE06 was usually wider than the measured gap, mostly an edge of absorption, by 0.4 to 1.0 eV.", "Coordinates of k are in the reciprocal axes of the conventional cell.", "The remaining notes are on the crystal's structure and ground state.", "The gap in r²SCAN+rVV10 is typically 20 to 30% too narrow, by our tests."], "structure": {"cell": {"a": 8.146, "c": 8.502}, "sites": [["Cs", "2a", 0, 0, 0], ["Rb", "4c", 0, 0.5, 0], ["V", "2b", 0, 0, 0.5], ["Se", "8i", 0.1621, 0.1621, 0.3446]], "relaxed_in": "r²SCAN+rVV10", "starting_structure": "a calculated one from the Open Quantum Materials Database"}, "values": {"refractive_index_at_long_wavelengths": 2.2, "electronic_permittivity": 4.86, "refractive_index_at_589_nm": 2.61, "refractive_index_at_589_nm_by_polarisation": {"across c": 2.55, "along c": 2.71}, "birefringence_at_long_wavelengths": 0.018, "birefringence_at_589_nm": 0.154, "abbe_number": null, "onset_of_direct_absorption_at_1_per_μm_eV": 2.15, "onset_above_band_gap_eV": 0.04, "onset_of_direct_absorption_at_10_per_μm_eV": 2.52, "direct_absorption_at_589_nm_per_μm": 0, "efficiency_of_an_ideal_solar_cell_0.5_μm_thick_by_direct_absorption_percent": 19.2}, "ground_state": {"method": "r²SCAN+rVV10", "program": "dft", "energy_above_hull_meV_per_atom": 72, "magnetic_order": "none"}, "notes_on_the_results": {"notes": ["Every transition is moved up by 0.67 eV, which makes the least direct gap 2.12 eV, as in HSE06. That is also its band gap.", "The transition across r²SCAN+rVV10's least direct gap, at the zone-boundary point k = (0, 0, 1), is weak: its Kane energy 2|p|²/m is 0.46 eV, as a mean over polarisations (0.00 across c and 1.4 along c). The first transition at that point whose mean Kane energy is 1 eV or more lies 1.13 eV higher.", "Some polarisation reaches 1 per μm at 2.12 eV, and at 2.23 eV all of them do, a spread of 0.12 eV. By axis, it is first reached at 2.23 eV across c and 2.12 eV along c.", "Up to 9 eV, the mean ε₂, smoothed by 0.1 eV, has 7 peaks, of which the lowest in energy and the most prominent are 5.2 at 2.9 eV, 5.9 at 3.7 eV, 6.4 at 4.5 eV and 6.5 at 5.9 eV.", "The mean index rises by 0.3490 from 656 to 486 nm, for an Abbe number of 4.6, which doesn't count, since the crystal absorbs at or near those wavelengths.", "Sunlight (AM1.5G) offers 12.2 mA/cm² above the band gap of 2.12 eV, of which a film 500 nm thick on a mirror, with no reflection at its front, absorbs 11.5. With only the radiative loss of a perfect absorber with that gap, a film's efficiency would be 19.2%."]}, "run_times": {"this_property": ["HSE06 single point (8 atoms, 4×4×4 k-mesh): 25 s on 16 vCPUs (Intel Xeon).", "r²SCAN+rVV10 single point with independent-particle optics (8 atoms, 4×4×4 k-mesh, 106 bands, k·p interpolation between the k-points): 40 s on 4 vCPUs (Intel Xeon).", "r²SCAN+rVV10 single point with independent-particle optics (8 atoms, 4×4×4 k-mesh, 1 k-point for the optics, 19 empty bands): 28 s on 4 vCPUs (Intel Xeon).", "Together these used 11 vCPU-minutes."]}}